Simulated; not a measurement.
{"material": "amorphous Si₇₇Ca₂₃ oxynitride with 18% N", "nominal_atomic_percent": {"Ca": 8.77, "N": 11.14, "O": 50.75, "Si": 29.35}, "how_its_cells_were_made": "The learned potential PET-MAD-S 1.6 cooled 6 melts of about 101 atoms (starting temperature 3900 to 4400 K) at 85 to 96 K/ps, with its pressure corrected to DFT's, to 45% of their starting temperature, and then to 300 K in a few ps. VASP, in r²SCAN+rVV10 without spin, then relaxed each glass's atoms and volume at 0 K. Springs kept the hot anions from pairing. So fast a quench leaves more disorder than a real glass has, and the composition may really crystallise or unmix.", "cell": "Number 3 of 6. One cell's values scatter about the glass's.", "atoms_in_the_cell": {"Ca": 9, "N": 12, "O": 51, "Si": 30}, "structure": {"method": "A learned potential's quench, last relaxed in r²SCAN+rVV10 by our DFT code.", "cubic_cell_side_angstrom": 11.197, "positions_angstrom": {"Ca": [[4.47, 8.48, 1.64], [1.55, 0.79, 5.25], [6.25, 8.15, 6.12], [9.71, 1.69, 2.16], [4.37, 1.92, 10.11], [8.71, 1.18, 5.36], [1.26, 7.43, 0.3], [4.74, 7.73, 9.36], [8.21, 11.15, 9.71]], "N": [[10.15, 2.89, 9.37], [8.03, 6.14, 0.44], [4.56, 6.66, 7.18], [5.48, 0.29, 4.48], [2.95, 5.88, 10.63], [4.61, 6.85, 4.24], [3.95, 4.61, 5.9], [10.49, 2.18, 4.33], [7.22, 9.4, 4.42], [2.86, 0.47, 0.11], [4.29, 3.6, 0.52], [3.79, 4.12, 3.29]], "O": [[8.08, 7.0, 4.24], [0.08, 7.53, 4.39], [6.13, 4.32, 7.53], [7.77, 4.71, 5.33], [8.59, 1.59, 11.18], [8.46, 3.02, 7.17], [1.17, 5.56, 8.67], [6.12, 0.47, 9.5], [0.84, 10.02, 4.13], [2.19, 6.56, 5.52], [3.81, 2.03, 5.28], [0.33, 1.74, 0.17], [1.72, 3.35, 9.87], [5.61, 10.46, 2.32], [9.82, 5.11, 7.89], [1.72, 3.17, 4.95], [7.63, 6.51, 9.07], [5.61, 5.52, 10.35], [0.84, 0.08, 1.95], [8.46, 8.63, 10.47], [6.49, 2.44, 5.68], [0.03, 7.01, 6.86], [7.73, 3.93, 10.01], [8.38, 11.1, 7.23], [3.45, 8.92, 10.83], [11.15, 5.02, 5.06], [4.55, 6.12, 1.61], [9.69, 9.1, 3.31], [8.6, 8.5, 7.75], [3.05, 10.89, 3.31], [5.72, 9.39, 7.96], [7.97, 0.6, 3.24], [10.11, 9.6, 5.83], [3.68, 4.27, 8.58], [8.98, 5.03, 2.84], [6.04, 8.08, 0.02], [10.31, 7.17, 9.32], [4.58, 1.71, 2.34], [1.43, 9.87, 9.63], [9.58, 3.89, 0.69], [10.71, 6.32, 1.12], [11.09, 3.07, 6.81], [6.4, 5.1, 3.15], [5.09, 0.76, 7.16], [3.74, 10.86, 8.99], [0.88, 1.1, 8.84], [2.15, 2.4, 1.92], [2.05, 8.77, 2.0], [1.38, 10.64, 6.93], [7.76, 8.38, 1.93], [10.42, 10.21, 8.46]], "Si": [[3.3, 3.54, 4.83], [7.53, 7.81, 0.46], [1.65, 1.16, 0.99], [7.23, 5.45, 10.29], [10.79, 9.04, 4.47], [2.89, 10.32, 10.3], [4.81, 5.57, 3.17], [2.38, 4.81, 9.49], [0.6, 6.45, 5.44], [9.38, 9.87, 7.24], [4.31, 5.23, 0.21], [4.61, 4.97, 7.41], [0.49, 2.29, 9.83], [6.78, 10.77, 3.59], [9.42, 5.44, 1.28], [10.98, 6.19, 8.2], [0.08, 3.37, 5.14], [7.8, 5.44, 3.86], [0.8, 10.73, 8.38], [7.17, 3.72, 6.45], [3.8, 6.34, 5.63], [5.24, 1.37, 5.7], [1.71, 10.12, 2.73], [9.9, 3.5, 7.8], [8.96, 3.04, 10.63], [5.27, 10.87, 8.38], [3.69, 3.03, 1.95], [8.76, 7.69, 9.16], [4.55, 0.3, 3.06], [8.19, 8.46, 3.49]]}}, "density": {"method": "The volume that VASP's r²SCAN+rVV10 gave after the learned potential's quench.", "known_error": "It was 4% from the measured density (root mean square) in 45 oxide glasses and dense films.", "g_per_cm3": 2.59}, "thermal_conductivity": {"method": "Calculated by the harmonic theory of Allen and Feldman, in r²SCAN+rVV10 without spin, by our plane-wave PAW DFT code. That relaxed the cell's atoms again at its volume, to 0.003 eV/Å, and found its force constants by perturbation theory, at 500 eV and Γ. They were interpolated to 4×4×4 wavevectors, with the long-ranged forces of the Born charges. A mode's diffusivity sums its couplings to the others by the heat flux, and we gave that sum's delta function a Gaussian's standard deviation of 1.4 meV, which is four spacings of the lower half of the modes. The modes have Bose–Einstein statistics, and the structure is frozen at every temperature. Anharmonicity, the long free paths of sound waves, any electrons' heat and a film's interfaces are left out.", "known_error": "It usually reads low, and it failed its check on films. For about 55 bulk oxide glasses at room temperature, it gave a median 0.8 of the measured value, and 0.65 to 1.1 for eight in ten. About a quarter of those were measured as diffusivities, which we multiplied by our own heat capacities. For 19 oxide and nitride films the median was 0.8 too, but that range was 0.5 to 1.6, and it predicted the changes between one laboratory's films no better than assuming none. In–Zn and In–Ga–Zn oxides read 0.45 to 0.75, and no oxide of Hf or Zr could be checked. Other temperatures are nearly unchecked, and the cold values can be much lower still, as Si₃N₄'s was at 100 K.", "at_300_k_w_per_m_k": 0.906, "along_x_y_and_z_at_300_k_w_per_m_k": [0.947, 0.827, 0.943], "by_temperature_w_per_m_k": {"100 K": 0.454, "150 K": 0.632, "200 K": 0.754, "250 K": 0.841, "300 K": 0.906, "400 K": 0.993, "500 K": 1.05, "600 K": 1.08}}, "dielectric_response": {"method": "Perturbation theory in r²SCAN+rVV10 by our DFT code, on a shifted 2×2×2 mesh, with the ions' part from the harmonic modes at Γ. One soft mode can dominate that part in a cell.", "known_error": "These weren't themselves checked against measurements. In 356 oxide cells both constants were a median 2% above those of a method in VASP, whose static constant erred by about 25% against measured oxides. That one was 1.6 to 1.8 times too high for five of nine films with much La or Zr, and only 0.4 to 0.6 of the four highest measured constants, those of Nb₂O₅, SrTa₂O₆, LaLuO₃ and a bismuth borate.", "electronic_dielectric_constant": 2.66, "static_dielectric_constant": 7.2, "mean_born_charges_e": {"Ca": 2.37, "N": -2.09, "O": -1.78, "Si": 3.15}}, "run_times": ["r²SCAN+rVV10 relaxation, perturbation theory with a field and Allen–Feldman sums in our DFT code (102 atoms): 464 s on 16 vCPUs (AMD EPYC)."]}